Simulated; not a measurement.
{"formula": "RbK4Np3O12", "space_group": "I4/mmm", "property": "Mössbauer parameters", "of": {"nucleus": "237Np"}, "method": {"name": "r²SCAN", "program": "dft", "known_error": "In our tests its isomer shifts missed 6 measured ones by 6 mm/s on average, of a range of 92."}, "notes": ["The parameters are for atoms at rest. They are calculated with harder PAW data than usual. Velocities are for the γ ray of 59.54 keV. They are calculated without the U, on the structure and in the magnetic order that r²SCAN+U gave. The coupling is eQVzz, for the ground level's tabulated quadrupole moment Q of +3886 mb (Stone, IAEA, INDC(NDS)-0833, 2021). A site's number counts its element's sites in the structure's order.", "The isomer shift is against NpAl₂, from the density at the nucleus by a straight line that is fitted to the measured shifts of 6 sites. So few sites, of which only one is in a metal, make the known error itself unsure. The one of Np(VI) was missed by 16 mm/s when it was left out of the fit. We haven't compared this nucleus's calculated couplings with measured ones.", "Spin–orbit coupling is left out, which can move the gradients at and beside Np. In our tests it moved some heavy elements' by next to nothing, and Bi's in Bi₂Se₃ by over half.", "The gradients are those of the magnetic state, whose order, uneven filling of the orbitals or slight distortion can give a site a gradient or an asymmetry that the structure's symmetry forbids.", "The remaining notes are on the crystal's structure and ground state.", "The ground state's moments on neptunium are the spins alone, without the orbital moments that spin–orbit coupling brings. The real moments on neptunium, and their order, may be quite different, or they may vanish.", "With spin–orbit coupling a gap in r²SCAN+U is usually too narrow, so it needn't be nearer the real one than the gap without.", "r²SCAN+U can choose the wrong magnetic order, or give one to a crystal that really has none.", "With a U, an order of the f orbitals can distort a crystal far more than it really does."], "caution": "The crystal's structure or ground state is in some doubt; see the notes after the results.", "structure": {"cell": {"a": 8.778, "c": 8.763}, "sites": [["Rb", "2a", 0, 0, 0], ["K", "8f", 0.25, 0.25, 0.25], ["Np", "2b", 0, 0, 0.5], ["Np", "4c", 0, 0.5, 0], ["O", "4d", 0, 0.5, 0.25], ["O", "4e", 0, 0, 0.2909], ["O", "8i", 0.2913, 0, 0], ["O", "8j", 0.2578, 0.5, 0]], "relaxed_in": "r²SCAN+U (U = 1 eV on Np)", "starting_structure": "a calculated one from the Alexandria database"}, "values": {"sites": {"Np1": {"isomer_shift_mm_per_s": -80, "quadrupole_coupling_mm_per_s": null}, "Np2": {"isomer_shift_mm_per_s": -56, "quadrupole_coupling_mm_per_s": null}}, "mean_isomer_shift_mm_per_s": -64}, "ground_state": {"method": "r²SCAN+U", "program": "dft", "energy_above_hull_meV_per_atom": 38, "magnetic_order": "antiferromagnetic"}, "notes_on_the_results": {"notes": ["At Np1 the calculation gives a quadrupole coupling eQVzz of +211.51 mm/s, from Vzz = +108 along c (towards a neighbouring O) and η = 0, with Vzz in 10²¹ V/m².", "At Np2 the calculation gives a quadrupole coupling eQVzz of +165.01 mm/s, from Vzz = +84.3 at right angles to c (towards a neighbouring O) and η = 0.16, with Vzz in 10²¹ V/m².", "No quadrupole coupling is given as a value, since the f shell may be partly filled, and this calculation can't be relied on for which of its orbitals are filled.", "No hyperfine field is given, since at Np it usually comes mostly from the 5f electrons' orbital moment, which needs spin–orbit coupling.", "The remaining notes are on the crystal's structure and ground state.", "The crystal's relaxation began in space group Im-3m with 20 atoms in the primitive cell, and didn't keep that symmetry.", "The electrons with a U may settle in several states, and this is the lowest that a search found in this cell."]}, "run_times": {"this_property": ["r²SCAN single point (20 atoms, 3×3×3 k-mesh, spin-polarised): 79 s on 4 vCPUs (Intel Xeon).", "r²SCAN single point (20 atoms, 5×5×5 k-mesh, spin-polarised): 39 s on 16 vCPUs (Intel Xeon).", "r²SCAN single point with electric field gradients (20 atoms, 5×5×5 k-mesh, spin-polarised, 800 eV cutoff): 2.5 min on 16 vCPUs (Intel Xeon).", "Together these used 56 vCPU-minutes."]}}